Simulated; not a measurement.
{"formula": "Cs2CuAl3F12", "space_group": "R-3m", "property": "orbital make-up of the electronic states", "method": {"name": "r²SCAN, with Löwdin's projections of the states", "program": "our DFT code", "known_error": "In our tests on 61 crystals, our DFT code and VASP agreed within 0.05 eV on a centre and 1 point on a share nine times in ten, but another choice of orbitals often changes a share by 10 to 60% of itself, and typically moves a centre by 0.1 eV, or by 0.3 for an early metal's d and 0.7 for a metal's p."}, "notes": ["Our DFT code projects the states on free atoms' orbitals, made orthogonal by Löwdin's method, and our own script averages over energy, so counts and shares are approximate.", "A shell's centre is the mean energy of the middle 80% of its filled states, over all its element's atoms, and its marks are the means around their 10% and 90% points. Its count includes its share of the bonds, so a formally empty shell has one too.", "Energies are from the valence-band top, and states are counted down to −12 eV, or −17 for Cs 5p. A shell may have gaps between its marks, so its centre is a mean and needn't be a level. Weight in a distant band can pull a mark far out, and the centre too.", "The shares of the highest filled and the lowest empty state are means over any states that are degenerate with them. Those within 0.3 eV can differ, since a flatter band nearby can outweigh that state.", "The empty d shell of Cs isn't projected on, so the other atoms' shares take in part of that weight.", "These states are calculated without spin–orbit coupling, which would split Cs 5p.", "The remaining notes are on the crystal's structure and ground state.", "r²SCAN puts Cu's and Ag's filled d levels too high, so such a compound's gap is typically 1 to 2 eV too narrow, and can close."], "caution": "Some of these results are doubtful; see the notes after them.", "values": {"filled_shells": {"Cs 5p": {"electrons_per_atom": 5.9, "centre_eV": -9.86, "lower_mark_eV": -10.2, "upper_mark_eV": -8.5}, "Cu 3d": {"electrons_per_atom": 10.0, "centre_eV": -0.3, "lower_mark_eV": -0.6, "upper_mark_eV": 0.0}, "Al 3p": {"electrons_per_atom": 0.5, "centre_eV": -9.34, "lower_mark_eV": -10.8, "upper_mark_eV": -7.1}, "F 2p": {"electrons_per_atom": 5.7, "centre_eV": -7.54, "lower_mark_eV": -10.1, "upper_mark_eV": -6.0}}, "shares_within_0.3_eV_of_the_valence_band_top_percent": {"Cu 3d": 94, "F 2p": 4, "the rest": 1}, "shares_within_0.3_eV_of_the_conduction_band_bottom_percent": {"F 2p": 3, "Al 3p": 1, "the rest": 96}, "shares_of_the_highest_filled_state_percent": {"Cu 3d": 94, "F 2p": 5, "the rest": 1}, "shares_of_the_lowest_empty_state_percent": {"F 2p": 2, "the rest": 98}}, "structure": {"cell": {"a": 7.012, "c": 18.074}, "sites": [["Cs", "6c", 0, 0, 0.3786], ["Cu", "3a", 0, 0, 0], ["Al", "9d", 0.5, 0, 0.5], ["F", "18h", 0.1251, 0.8749, 0.1733], ["F", "18h", 0.1541, 0.8459, 0.9305]], "relaxed_in": "r²SCAN", "starting_structure": "a calculated one from the Alexandria database"}, "ground_state": {"method": "r²SCAN", "program": "our DFT code", "energy_above_hull_meV_per_atom": 36, "magnetic_order": "none"}, "notes_on_the_results": {"notes": ["What a shell has below the lowest energy that is counted, as in the 2s bands of N, O and F, is left out, so its count can be short. That limit may run through a band here, so the marks and centres of Al 3p and F 2p may depend on it.", "The highest energy at which Cs 5p holds most of the states is −9.66 eV, with no empty range between that and the next filled states.", "The rest of the states lies in shells that aren't named, such as most elements' outer s, or in no orbital, as between the atoms. At the conduction-band bottom it is so large that the named shells are a poor description. Most metals' empty p shells aren't projected on, so their neighbours' counts and shares take in part of that weight."]}, "run_times": {"this_property": ["Our DFT code, r²SCAN single point with density of states (18 atoms, 5×5×5 k-mesh, 10×10×10 k-mesh for the density of states): 25 s on 16 vCPUs (Intel Xeon)."]}}